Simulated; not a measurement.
{"formula": "Ca2(PO4)Cl", "space_group": "Pbcm", "property": "relaxed structure and formation energy", "method": {"name": "r²SCAN", "program": "dft", "known_error": "On oxides and halides in our tests, it missed measured formation enthalpies by 0.07 eV per atom and volumes by 1% on average. Its competing phases and elements may have used any of our builds. Put on one zero, their energies agreed within 0.13 meV per atom in nine of ten, but about one magnetic run in fifty ended in another state."}, "notes": ["A learned potential took the relaxation's first steps, and DFT finished it. No distortion of lower symmetry was looked for, except any that an order of spins or orbitals brings, so the crystal may be unstable against one.", "The hull is built from a list of measured and predicted phases of these elements, in the same method. Most of those were relaxed by a learned potential and then loosely by DFT, which in a few left the potential's cell as it was.", "A label such as Ca1 counts that element's sites, in the structure's order.", "The formation energy is relative to fcc Ca, black P (measured enthalpies usually start from red P or else from white P, which lies higher), O₂ molecules and Cl₂ molecules.", "Our list of phases has no other structure of this formula, so none was compared.", "The gap in r²SCAN is typically 20 to 30% too narrow, by our tests."], "structure": {"cell": {"a": 6.169, "b": 6.984, "c": 10.798}, "sites": [["Ca", "4c", 0.1323, 0.25, 0], ["Ca", "4d", 0.37, 0.5286, 0.25], ["P", "4c", 0.6358, 0.25, 0], ["O", "8e", 0.217, 0.576, 0.0231], ["O", "8e", 0.4878, 0.2284, 0.6151], ["Cl", "4d", 0.0124, 0.2878, 0.25]], "relaxed_in": "r²SCAN", "before_relaxation": {"source": "a measured one from the Crystallography Open Database", "space_group": "Pbcm", "cell": {"a": 6.185, "b": 6.983, "c": 10.816}, "sites": [["Ca", "4c", 0.1336, 0.25, 0], ["Ca", "4d", 0.3714, 0.528, 0.25], ["P", "4c", 0.6381, 0.25, 0], ["O", "8e", 0.216, 0.5764, 0.0233], ["O", "8e", 0.4895, 0.2277, 0.6145], ["Cl", "4d", 0.0185, 0.2827, 0.25]]}}, "values": {"formation_energy_eV_per_atom": -3.111, "energy_above_hull_meV_per_atom": 0, "cohesive_energy_eV_per_atom": 5.64, "band_gap_eV": 6.12, "gap_is_direct": false, "least_direct_gap_eV": 6.17, "density_g_per_cm3": 3.01, "volume_Å3_per_atom": 14.54, "magnetic_order": "none", "dimensions_of_bonding": 3, "is_polar": false, "nearest_neighbours_Å": {"P–O": 1.54, "Ca–O": 2.35, "Ca–Cl": 2.77}, "neighbours": {"Ca1": "6 O (2 at 2.35, 2 at 2.49 and 2 at 2.53 Å) and 2 Cl at 2.81 Å", "Ca2": "6 O (2 at 2.40, 2 at 2.42 and 2 at 2.65 Å) and 2 Cl at 2.77 and 2.97 Å", "P": "4 O (2 at 1.54 and 2 at 1.55 Å)", "O1": "1 P at 1.54 Å and 3 Ca (1 at 2.35, 1 at 2.49 and 1 at 2.65 Å)", "O2": "1 P at 1.55 Å and 3 Ca (1 at 2.40, 1 at 2.42 and 1 at 2.53 Å)", "Cl": "4 Ca (1 at 2.77, 2 at 2.81 and 1 at 2.97 Å)"}, "shortest_distances_of_other_pairs_Å": {"Ca–P": 3.06, "Ca–Ca": 3.64}, "lowest_mixture_of_other_formulas": [{"formula": "Ca5(PO4)3Cl", "space_group": "P6_3/m", "share_of_atoms": 0.875, "formation_energy_eV_per_atom": -3.145, "structure_is_from": "the Materials Project"}, {"formula": "CaCl2", "space_group": "Pbcn", "share_of_atoms": 0.125, "formation_energy_eV_per_atom": -2.74, "structure_is_from": "the Materials Project"}], "energy_above_that_mixture_meV_per_atom": -17}, "measured": ["Measured at an unlisted temperature: a = 6.185 Å, b = 6.983 Å and c = 10.816 Å (Greenblatt et al., Acta Crystallographica 23, 166, 1967; COD 2310394). The relaxed volume is 0.4% smaller. In the measured cell, the relaxed fractional coordinates put every atom within 0.06 Å of its measured place.", "Measured: volume 14.60 Å³/atom (diffraction)."], "notes_on_the_results": {"notes": ["Through its 6 O and 2 Cl, each Ca shares faces with 2 Ca, edges with 4 Ca and 2 P, and corners with 4 Ca and 2 P. Through its 4 O, P shares edges with 4 Ca, and corners with 4 Ca.", "The relaxed crystal is itself among the listed phases, one from the Materials Project, and the Materials Project or the COD lists a sample in its space group.", "No moments survive from a start with parallel spins.", "The band gap is indirect, from the zone-boundary point k = (0.5, 0, 0) to Γ. The least direct gap lies at Γ. Here k is in the reciprocal axes of the conventional cell."]}, "run_times": {"relaxation_and_ground_state": ["The learned potential PET-MAD, first guess at the structure, which DFT may not use (32 atoms): 9 s on 4 vCPUs (Intel Xeon).", "r²SCAN single point (32 atoms, 24 k-points, spin-polarised): 32 s on 4 vCPUs (AMD EPYC).", "r²SCAN single point (32 atoms, 90 k-points): 10 s on 16 vCPUs (AMD EPYC).", "r²SCAN relaxation (32 atoms, 24 k-points, 5 steps): 15 s on 16 vCPUs (AMD EPYC).", "r²SCAN single point with band energies, 2 runs (32 atoms, 24 k-points): 9 s (bands at 15 k-points) and 20 s (bands at 57 k-points) on 16 vCPUs (AMD EPYC).", "r²SCAN single point with band energies (32 atoms, 24 k-points, bands at 7 k-points): 24 s on 4 vCPUs (AMD EPYC).", "Together these used 19 vCPU-minutes."]}}